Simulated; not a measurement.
{"material": "amorphous Hf₅₁Al₃₄Si₁₅ oxide", "nominal_atomic_percent": {"Al": 12.01, "Hf": 18.02, "O": 64.66, "Si": 5.3}, "how_its_cells_were_made": "The learned potential PET-MAD-S 1.6 cooled 6 melts of about 100 atoms (starting temperature 3900 to 4400 K) at 86 to 96 K/ps, with its pressure corrected to DFT's, to 45% of their starting temperature, and then to 300 K in a few ps. VASP, in r²SCAN+rVV10 without spin, then relaxed each glass's atoms and volume at 0 K. Springs kept the hot anions from pairing. So fast a quench leaves more disorder than a real glass has, and the composition may really crystallise or unmix.", "cell": "Number 5 of 6. One cell's values scatter about the glass's.", "atoms_in_the_cell": {"Al": 12, "Hf": 18, "O": 64, "Si": 5}, "structure": {"method": "A learned potential's quench, last relaxed in r²SCAN+rVV10 by our DFT code.", "cubic_cell_side_angstrom": 10.559, "positions_angstrom": {"Al": [[7.47, 4.7, 8.78], [6.22, 8.23, 4.96], [9.99, 3.77, 8.91], [2.24, 5.25, 6.2], [4.79, 5.11, 0.89], [0.84, 3.22, 5.14], [8.53, 8.99, 1.04], [3.73, 0.06, 0.14], [6.1, 6.94, 2.28], [3.46, 8.15, 5.63], [4.96, 9.1, 7.66], [6.36, 2.21, 0.24]], "Hf": [[0.83, 8.01, 3.97], [3.58, 8.43, 2.32], [0.92, 7.58, 7.29], [1.19, 1.62, 8.97], [0.48, 0.41, 6.08], [8.48, 6.1, 0.73], [0.89, 9.0, 0.26], [4.59, 3.97, 8.36], [8.46, 2.39, 5.8], [3.65, 3.3, 3.22], [9.08, 5.7, 5.97], [2.0, 0.67, 2.87], [6.88, 3.77, 3.07], [8.27, 0.02, 8.63], [5.56, 0.88, 5.01], [9.22, 1.39, 1.04], [5.76, 5.3, 5.55], [3.19, 7.17, 9.33]], "O": [[1.46, 1.47, 4.69], [7.53, 6.53, 9.24], [6.14, 5.67, 3.49], [9.82, 7.71, 0.71], [2.15, 6.84, 2.83], [9.7, 10.13, 0.05], [10.04, 2.24, 9.92], [1.27, 8.42, 8.98], [2.46, 2.31, 2.05], [5.21, 7.82, 9.0], [1.33, 9.15, 2.25], [8.26, 10.37, 2.24], [7.58, 7.69, 1.77], [1.82, 6.66, 0.26], [7.13, 1.93, 4.26], [5.0, 1.2, 0.23], [7.63, 1.17, 10.0], [4.06, 1.34, 3.92], [10.24, 0.28, 8.01], [7.14, 9.76, 4.59], [2.08, 6.08, 7.95], [2.78, 9.02, 4.23], [8.61, 4.94, 2.44], [4.8, 1.73, 6.69], [1.11, 3.55, 8.61], [6.91, 9.02, 7.75], [2.05, 6.94, 5.53], [4.14, 5.3, 9.74], [5.01, 9.53, 5.88], [2.36, 4.07, 4.66], [10.1, 3.5, 3.96], [2.22, 0.74, 7.27], [8.93, 4.64, 9.99], [4.85, 7.09, 5.52], [3.21, 8.8, 0.12], [10.16, 6.2, 4.14], [5.24, 3.54, 1.81], [8.77, 4.1, 7.57], [0.48, 4.8, 6.13], [3.15, 4.78, 1.69], [5.39, 8.27, 3.3], [7.63, 1.21, 7.12], [7.76, 4.26, 5.16], [3.33, 8.33, 7.41], [10.39, 2.34, 6.39], [9.57, 8.79, 3.73], [6.58, 5.51, 0.98], [4.57, 6.89, 1.33], [5.26, 3.61, 4.51], [3.38, 2.34, 8.76], [7.38, 6.89, 5.54], [3.65, 10.35, 1.94], [0.14, 1.1, 2.22], [9.64, 7.0, 7.32], [6.26, 4.87, 7.48], [0.5, 5.04, 1.89], [3.91, 4.76, 6.65], [1.93, 0.41, 10.39], [6.27, 3.53, 9.55], [7.53, 9.01, 10.07], [9.32, 0.57, 4.85], [0.62, 9.0, 5.81], [7.62, 2.57, 1.54], [4.37, 10.47, 8.61]], "Si": [[1.92, 5.8, 1.61], [10.06, 4.89, 3.15], [6.84, 7.96, 9.05], [3.75, 1.13, 7.75], [8.57, 10.04, 3.84]]}}, "density": {"method": "The volume that VASP's r²SCAN+rVV10 gave after the learned potential's quench.", "known_error": "It was 4% from the measured density (root mean square) in 45 oxide glasses and dense films.", "g_per_cm3": 6.63}, "thermal_conductivity": {"method": "Calculated by the harmonic theory of Allen and Feldman, in r²SCAN+rVV10 without spin, by our plane-wave PAW DFT code. That relaxed the cell's atoms again at its volume, to 0.003 eV/Å, and found its force constants by perturbation theory, at 500 eV and Γ. They were interpolated to 4×4×4 wavevectors, with the long-ranged forces of the Born charges. A mode's diffusivity sums its couplings to the others by the heat flux, and we gave that sum's delta function a Gaussian's standard deviation of 1.3 meV, which is four spacings of the lower half of the modes. The modes have Bose–Einstein statistics, and the structure is frozen at every temperature. Anharmonicity, the long free paths of sound waves, any electrons' heat and a film's interfaces are left out.", "known_error": "It usually reads low, and it failed its check on films. For about 55 bulk oxide glasses at room temperature, it gave a median 0.8 of the measured value, and 0.65 to 1.1 for eight in ten. About a quarter of those were measured as diffusivities, which we multiplied by our own heat capacities. For 19 oxide and nitride films the median was 0.8 too, but that range was 0.5 to 1.6, and it predicted the changes between one laboratory's films no better than assuming none. In–Zn and In–Ga–Zn oxides read 0.45 to 0.75, and no oxide of Hf or Zr could be checked. Other temperatures are nearly unchecked, and the cold values can be much lower still, as Si₃N₄'s was at 100 K.", "at_300_k_w_per_m_k": 0.785, "along_x_y_and_z_at_300_k_w_per_m_k": [0.816, 0.759, 0.779], "by_temperature_w_per_m_k": {"100 K": 0.35, "150 K": 0.504, "200 K": 0.625, "250 K": 0.717, "300 K": 0.785, "400 K": 0.874, "500 K": 0.925, "600 K": 0.957}}, "dielectric_response": {"method": "Perturbation theory in r²SCAN+rVV10 by our DFT code, on a shifted 2×2×2 mesh, with the ions' part from the harmonic modes at Γ. One soft mode can dominate that part in a cell.", "known_error": "These weren't themselves checked against measurements. In 356 oxide cells both constants were a median 2% above those of a method in VASP, whose static constant erred by about 25% against measured oxides. That one was 1.6 to 1.8 times too high for five of nine films with much La or Zr, and only 0.4 to 0.6 of the four highest measured constants, those of Nb₂O₅, SrTa₂O₆, LaLuO₃ and a bismuth borate.", "electronic_dielectric_constant": 3.58, "static_dielectric_constant": 12.4, "mean_born_charges_e": {"Al": 2.99, "Hf": 4.72, "O": -2.15, "Si": 3.41}}, "run_times": ["r²SCAN+rVV10 relaxation, perturbation theory with a field and Allen–Feldman sums in our DFT code (99 atoms): 549 s on 16 vCPUs (AMD EPYC)."]}